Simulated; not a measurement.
{"formula": "SiAs2", "space_group": "C2/m", "property": "refractive index and optical absorption", "method": {"name": "r²SCAN+rVV10 by independent particles, moved to HSE06's gap, without excitons, local fields, phonons or spin–orbit coupling", "program": "dft", "known_error": "In our tests on 54 crystals with direct gaps over 1.2 eV, it missed the refractive index measured below the gap by 3% on average, while Abbe numbers were about a quarter too high, and absorption near the edge was often only half the measured."}, "notes": ["Local fields would lower the index and the absorption most for light polarised perpendicular to its layers. In our tests on four layered semiconductors, that index less the one within the layers was 0.2 to 0.6 too high, so a large birefringence may be half the real one, and a small one many times too small or of the wrong sign.", "Coordinates of k are in the reciprocal axes of the conventional cell."], "caution": "Some of these results are doubtful; see the notes after them.", "values": {"refractive_index_at_long_wavelengths": 3.26, "electronic_permittivity": 10.6, "refractive_index_at_589_nm": 3.7, "refractive_index_at_589_nm_by_polarisation": {"at 41° from a": 3.51, "at 20° from c": 3.73, "along b": 3.86}, "birefringence_at_long_wavelengths": 0.187, "birefringence_at_589_nm": 0.351, "abbe_number": null, "onset_of_direct_absorption_at_1_per_μm_eV": 1.54, "onset_above_band_gap_eV": 0.64, "onset_of_direct_absorption_at_10_per_μm_eV": 2.71, "direct_absorption_at_589_nm_per_μm": 4.4, "efficiency_of_an_ideal_solar_cell_0.5_μm_thick_by_direct_absorption_percent": 15.7}, "structure": {"cell": {"a": 12.153, "b": 3.645, "c": 6.917, "beta": 111.79}, "sites": [["Si", "4i", 0.1951, 0, 0.1123], ["As", "4i", 0.1743, 0, 0.4405], ["As", "4i", 0.3943, 0, 0.1137]], "relaxed_in": "r²SCAN+rVV10", "starting_structure": "a calculated one from the Alexandria database"}, "ground_state": {"method": "r²SCAN+rVV10", "program": "dft", "energy_above_hull_meV_per_atom": 87, "magnetic_order": "none"}, "notes_on_the_results": {"notes": ["Every transition is moved up by 0.32 eV, which makes the least direct gap 1.37 eV, as in HSE06. The band gap in HSE06 is 0.89 eV, and without phonons nothing is absorbed between the two.", "The transition across r²SCAN+rVV10's least direct gap, at a point near k = (0.72, 0, −0.21), is weak: its Kane energy 2|p|²/m is 0.73 eV, as a mean over polarisations. The first transition at that point whose mean Kane energy is 1 eV or more lies 1.59 eV higher.", "Some polarisation reaches 1 per μm at 1.39 eV, and at 1.87 eV all of them do, a spread of 0.48 eV. The first polarisation lies at 55° from c and the last along b, 90° apart.", "Up to 8 eV, the mean ε₂, smoothed by 0.1 eV, has a peak of 19 at 4.5 eV.", "Light of 589 nm lies above the direct gap, so the index there is the real part of a complex one, which we haven't tested and which can change fast with the wavelength. The mean index rises by 0.3184 from 656 to 486 nm, for an Abbe number of 8.5, which doesn't count, since the crystal absorbs at or near those wavelengths.", "Sunlight (AM1.5G) offers 52.1 mA/cm² above the band gap of 0.89 eV, of which a film 500 nm thick on a mirror, with no reflection at its front, absorbs 28.8 by direct transitions. With only the radiative loss of a perfect absorber with that gap, a film's efficiency would be 15.7%. With so indirect a gap a real film also absorbs with a phonon's help, as silicon does, and could be far more efficient.", "The onsets share the error of HSE06's gap. In our tests on 27 semiconductors to which it gave under 1 eV, HSE06 missed the measured gap by 0.2 eV on average.", "The remaining notes are on the crystal's structure and ground state.", "The crystal lies 87 meV per atom above another structure of this formula, one from the Materials Project in space group Pbam.", "At its size, the gap in r²SCAN+rVV10 is typically 20 to 40% too narrow, by our tests, and can be under half the real one."]}, "run_times": {"this_property": ["HSE06 single point with band energies (6 atoms, 108 k-points, bands at 8 k-points): 16 s on 16 vCPUs (AMD EPYC).", "r²SCAN+rVV10 single point with independent-particle optics (6 atoms, 225 k-points, 61 bands, k·p interpolation between the k-points): 39 s on 4 vCPUs (AMD EPYC).", "r²SCAN+rVV10 single point with independent-particle optics (6 atoms, 225 k-points, 1 k-point for the optics, 10 empty bands): 20 s on 4 vCPUs (AMD EPYC).", "Together these used 8.2 vCPU-minutes."]}}